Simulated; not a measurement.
{"formula": "AgV4O10", "space_group": "P1", "property": "barrier to an ion's migration", "of": {"ion": "Ag", "charge": 1, "mechanism": "vacancy", "path": "the easiest"}, "method": {"name": "r²SCAN+U (U = 1 eV on V) in a supercell, on paths from nudged elastic bands in the learned potential PET-OMat", "program": "The DFT code, with UPET 0.3.1 and ASE 3.30 for the paths", "known_error": "For vacancies of singly charged cations in eleven crystals in our tests, plain r²SCAN missed measured barriers by 0.1 eV on average, and at worst by 0.3 eV; none of those tests was on a magnet."}, "notes": ["The barrier is the least energy, above the lowest form of one isolated vacancy, at which the hops that were found join into an endless path. The energy to make the vacancy, its binding to other defects, and zero-point motion are left out.", "The supercell has 120 atoms and repeats every 10.9 Å, with the crystal's lattice held. The vacancy is made by removing Ag⁺, against a uniform background charge, so no polaron goes with it.", "The potential's own figures come from structures that the learned potential PET-OMat relaxed and DFT didn't. The potential was trained on PBE, and has no notion of charge.", "DFT starts each form from the potential's structure, and can relax it into another, so two forms with one energy in DFT may have become the same.", "An element's sites are numbered in the order in which the structure lists them.", "The search follows a limited number of forms and hops, and can miss a lower path.", "Fixed settings of the search for hops, unless a run says otherwise: BFGS relaxes the defect's forms to 0.015 eV/Å or for 150 steps, whichever comes first. Each hop is first relaxed halfway along, in up to 5 of the roomiest ways past the atoms in between. Only hops that may bear on a barrier, and a few more, get a band, by one of those ways. Another way gets one only if its middle lies below that band's top, so a lower way can be missed. A band starts with 5 to 9 images between its ends, and has springs of 1 eV/Å² and the improved tangent. FIRE moves it to 0.3 eV/Å or for 25 steps, and then, with its top image climbing and looser limits for the others, to 0.04 eV/Å or for 80 steps. A band that passes a resting place is split there. A top image that hasn't settled is then moved on its own, by BFGS. A hop is given up if its ends relax to other places, if over 0.12 eV/Å is left on its top image, or if an atom jumps over 2.2 Å between images. In a larger cell BFGS relaxes each form and saddle to 0.01 eV/Å or for 110 steps, with a saddle kept from moving along its unstable mode, or along its band if none is found. It counts as lost there if its fastest atom's distance to one of its 4 nearest neighbours changes by over 0.3 Å. Any band still running 120 minutes into the search is stopped, and so is any relaxation at 180 minutes.", "Fixed settings of the denser bands in PET-OMat: up to 12 hops that still have no saddle, and may decide the easiest path or the barrier that was asked for, get such bands from two starts, and keep the lower. Those have 7 to 35 images between their ends, whatever number the run has set, and springs of 5 eV/Å². FIRE moves them whole for up to 250 steps, and only then do their top images climb, by BFGS. They are given up 220 minutes into the search, and in this potential the search's other two limits on time are 180 minutes longer than usual.", "Fixed settings of DFT's correction of a hop: it takes up to 10 quasi-Newton steps, which start from the potential's force constants and move no atom over 0.2 Å. They end once the next is predicted to change the energy by under 0.02 eV, or 0.06 after the last that is allowed, and that change is added. A saddle whose first forces reach 0.15 eV/Å (rms) is also tested by a step off it, if any step is left.", "The remaining notes are on the crystal's structure and ground state.", "r²SCAN+U can choose the wrong magnetic order, or give one to a crystal that really has none.", "A U can give moments to a compound with one d electron that really has none, as it does the metal SrVO₃, and VO₂, whose ions really pair.", "With a U, an order of the d orbitals can distort a crystal far more than it really does."], "caution": "Some of these results are doubtful; see the notes after them.", "structure": {"cell": {"a": 6.078, "b": 7.241, "c": 9.528, "alpha": 69.32, "beta": 85.13, "gamma": 73.01}, "sites": [["Ag", "1a", 0, 0, 0], ["Ag", "1a", 0.0089, 0.491, 0.0026], ["V", "1a", 0.2689, 0.8458, 0.691], ["V", "1a", 0.2707, 0.3428, 0.6952], ["V", "1a", 0.3409, 0.7391, 0.3488], ["V", "1a", 0.3418, 0.2411, 0.3452], ["V", "1a", 0.6859, 0.9943, 0.691], ["V", "1a", 0.6874, 0.4919, 0.694], ["V", "1a", 0.9315, 0.0882, 0.3527], ["V", "1a", 0.9318, 0.5864, 0.3536], ["O", "1a", 0.0037, 0.8034, 0.3826], ["O", "1a", 0.0059, 0.3083, 0.3836], ["O", "1a", 0.2245, 0.2654, 0.873], ["O", "1a", 0.2273, 0.7765, 0.8682], ["O", "1a", 0.2797, 0.4842, 0.4034], ["O", "1a", 0.282, 0.9739, 0.3989], ["O", "1a", 0.3351, 0.6044, 0.6519], ["O", "1a", 0.337, 0.0942, 0.6466], ["O", "1a", 0.3486, 0.8177, 0.1713], ["O", "1a", 0.3518, 0.3259, 0.167], ["O", "1a", 0.6079, 0.2731, 0.664], ["O", "1a", 0.6095, 0.7772, 0.6646], ["O", "1a", 0.6412, 0.6326, 0.4127], ["O", "1a", 0.6477, 0.1322, 0.4124], ["O", "1a", 0.7353, 0.3997, 0.8715], ["O", "1a", 0.739, 0.9012, 0.8678], ["O", "1a", 0.9149, 0.6748, 0.172], ["O", "1a", 0.9155, 0.1752, 0.1709], ["O", "1a", 0.9628, 0.4559, 0.6221], ["O", "1a", 0.9719, 0.955, 0.6195]], "relaxed_in": "r²SCAN+U (U = 1 eV on V)", "starting_structure": "a calculated one from the Materials Project"}, "values": {"barrier_eV": 0.42, "path_crosses_the_crystal": "along a", "hops_calculated_in_DFT": [{"between": "Ag1 and Ag1", "length_Å": 6.08, "direction": "along a", "saddle_above_the_lowest_form_eV": 0.42}, {"between": "Ag2 and Ag2", "length_Å": 6.08, "direction": "along a", "saddle_above_the_lowest_form_eV": 0.54}], "energy_above_the_lowest_form_eV": {"Ag2": 0.0, "the form that turned up along a path": 0.0, "Ag1": 0.01}, "neighbours_of_the_moving_ion": {"at_the_limiting_saddle": "2 O at 2.05 Å", "nearest_other_atom_there": "O at 2.71 Å", "nearest_O_there_had_they_not_moved": "1.68 to 1.75 Å", "nearest_O_when_it_is_on_its_lattice_site": "6 at 2.34 to 2.57 Å"}, "by_the_learned_potential_alone": {"barrier_without_size_correction_eV": 0.52, "energies_along_the_limiting_hop_without_size_correction_eV": [0.09, 0.15, 0.14, 0.11, 0.04, 0.22, 0.31, 0.47, 0.52, 0.51, 0.28, 0.16], "limiting_hop_bows_by_Å": 0.9}}, "ground_state": {"method": "r²SCAN+U", "program": "dft", "energy_above_hull_meV_per_atom": 13, "magnetic_order": "antiferromagnetic", "kind_of_order_is_decided_in_this_method": false}, "notes_on_the_results": {"notes": ["Those differ slightly, which adds to the error of any difference between the runs, and can by itself fail a check.", "In PET-OMat the perfect supercell is slightly unstable: relaxed from small random shifts, its atoms end up to 0.09 Å from their sites, and its energy falls by 0.7 meV per atom, or 0.09 eV in all. The hops are those of the distorted supercell, with one of each kind standing for the rest, though sites that should be alike differ by 0.07 eV.", "As the potential relaxes it in this supercell, without DFT, the vacancy can rest in several forms. The lowest turned up only along one of the paths, and is split, with one Ag between two empty sites, Ag1 and Ag2, that lie 6.16 Å apart (that Ag has 4 O at 2.23 to 2.37 Å). Another, which is 0.09 eV higher, is at Ag1. Another, which is 0.21 eV higher, is at Ag2.", "The potential's figures are counted from its own lowest form, which it puts 0.21 eV below the one that is lowest in r²SCAN+U.", "The path passes a resting place that DFT didn't calculate, and that the potential, on a structure that it alone relaxed, puts within 0.04 eV of the lowest form. If DFT had it lower than that form, the barrier would be higher by the difference. The search tries no hop longer than 6.3 Å, and the 0.42 eV hop is nearly that long, so it may have missed a lower path.", "The barrier isn't corrected for the strain between the defect and its periodic copies, which is often worth 0.1 eV. The potential's correction, from a cell of 240 atoms (12.2 Å), wasn't applied, since the potential misses r²SCAN+U's energy for a form or saddle here by over 0.2 eV. The potential's own barrier is about the same in both cells, at 0.52 and 0.48 eV. By a sum over point charges, the charge's interaction with its copies makes the barrier too high by about 0.5 eV divided by the static permittivity, which wasn't calculated.", "In the potential, and before any correction for the cell's size, the limiting hop has a resting place on the way, 0.48 eV below the saddle.", "The supercell's net moment is 0.0 μB with the vacancy at rest, and 2.0 at the saddle. Each was started from one pattern of spins, and other states of the spins or orbitals, which weren't searched, could shift the barrier.", "On the potential's vacancy and saddle, r²SCAN+U found forces of 1.17 eV/Å (rms). Relaxing them in r²SCAN+U moved atoms by up to 0.20 Å. That took 3 steps for the vacancy and 5 steps for the saddle.", "Of 6 candidate hops, the potential has a finished band for each. With no correction for the cell's size, it has the limiting hop's top at 0.52 eV. The lowest hops that this calculation left to the potential are one from Ag2 to Ag1, of 6.04 Å along [2 −1 0], with its top at 0.75 eV by a path that bows 2.9 Å; one from Ag2 to Ag1, of 3.58 Å along b, at 0.78 eV; one from Ag2 to Ag1, of 6.16 Å along [2 −1 0], at 0.79 eV by a path that bows 2.8 Å.", "By the potential alone, on structures that it relaxed and with its size corrections, joining hops into one network in the ab plane takes 0.17 eV more than its own easiest path. The search tries no hop longer than 6.3 Å, and that network's highest hop is nearly that long, so it may have missed a lower path. As the potential relaxes it, the path of that network's highest hop bows 2.8 Å, so there may be other ways between its ends, which weren't followed.", "No barrier is given for all three directions, since Ag's sites don't join up in all three directions by hops of up to 6.3 Å, the longest that the search follows.", "To the potential this lattice is squeezed, with a mean pressure of 5.7 GPa, which can shift its own values. PET-OMat learned the oxides and fluorides of V with a Hubbard U. PET-OMat takes no spins as input, and learned mostly from parallel ones.", "In the supercell the potential has 0.52 eV for the saddle that limits its own easiest path, and on the same structures, with no atom moved, a second potential, MACE-MPA-0, has 0.44 eV.", "The remaining notes are on the crystal's structure and ground state.", "The crystal's relaxation began in space group Cm with 15 atoms in the primitive cell, and didn't keep that symmetry.", "The magnetic order is undecided, since the lowest states are too close to rank with confidence.", "Against the structure on which the magnetic orders were first compared, the lowest one's relaxation strains the crystal by up to 1.5% and shifts atoms by up to 0.12 Å."]}, "run_times": {"this_property": ["The learned potential PET-OMat, relaxations and nudged elastic bands for a vacancy's hops, then single points of the smaller cell in MACE-MPA-0 (119 atoms, at least 6 paths, minima and saddles relaxed again with 239 atoms): 51 min on 16 vCPUs (Intel Xeon).", "The learned potential PET-OMat, finite-difference Hessian to precondition DFT's steps, 5 runs (119 atoms): 73 s to 2.5 min each on 4 vCPUs, summing to 10 min.", "r²SCAN+U single point, 12 runs (119 atoms, 4 k-points, spin-polarised, charged cell): 2.9 to 12 min each on 16 vCPUs, summing to 84 min.", "r²SCAN+U single point (119 atoms, 4 k-points, spin-polarised, charged cell): 33 min on 32 vCPUs (Intel Xeon).", "r²SCAN+U single point, 10 runs (119 atoms, 4 k-points, spin-polarised, charged cell): 39 s to 3.6 min each on 16 vCPUs, summing to 16 min.", "Together these used 59 vCPU-hours."]}}